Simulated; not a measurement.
{"formula": "Y8C3OS4", "space_group": "R-3m", "property": "relaxed structure and formation energy", "method": {"name": "r²SCAN", "program": "dft", "known_error": "On compounds other than oxides and halides in our tests, it missed measured formation enthalpies by 0.06 eV per atom and volumes by 1.6% on average. Its competing phases and elements may have used one too. Put on one zero, their energies agreed within 0.13 meV per atom in nine of ten, but about one magnetic run in fifty ended in another state."}, "notes": ["A learned potential took the relaxation's first steps, and DFT finished it. No distortion of lower symmetry was looked for, except any that an order of spins or orbitals brings, so the crystal may be unstable against one.", "The hull is built from a list of measured and predicted phases of these elements, in the same method. Most of those were relaxed by a learned potential and then loosely by DFT, which in a few left the potential's cell as it was.", "In our tests the cohesive energies of 22 transition metals missed by 0.4 eV per atom on average, and a compound carries its elements' errors in proportion.", "The states at the Fermi level are averaged over about 0.1 eV.", "A label such as Y1 counts that element's sites, in the structure's order.", "The formation energy is relative to hcp Y (ferromagnetic in r²SCAN, unlike the real metal; the moments lower that metal by about 40 meV per Y atom), graphite, O₂ molecules and orthorhombic S₈.", "Our list of phases has no other structure of this formula, so none was compared."], "structure": {"cell": {"a": 7.378, "c": 18.87}, "sites": [["Y", "6c", 0, 0, 0.2383], ["Y", "18h", 0.1635, 0.8365, 0.0956], ["C", "9d", 0.5, 0, 0.5], ["O", "3b", 0, 0, 0.5], ["S", "3a", 0, 0, 0], ["S", "9e", 0.5, 0, 0]], "relaxed_in": "r²SCAN", "before_relaxation": {"source": "a calculated one from the Alexandria database", "space_group": "R-3m", "cell": {"a": 7.4, "c": 18.899}, "sites": [["Y", "6c", 0, 0, 0.2386], ["Y", "18h", 0.1634, 0.8366, 0.0954], ["C", "9d", 0.5, 0, 0.5], ["O", "3b", 0, 0, 0.5], ["S", "3a", 0, 0, 0], ["S", "9e", 0.5, 0, 0]]}}, "values": {"formation_energy_eV_per_atom": -1.852, "energy_above_hull_meV_per_atom": 11, "cohesive_energy_eV_per_atom": 6.26, "band_gap_eV": 0.0, "states_at_fermi_level_per_eV_per_atom": 0.21, "unenhanced_sommerfeld_coefficient_mJ_per_K2_per_mol_of_atoms": 0.49, "density_g_per_cm3": 4.99, "volume_Å3_per_atom": 18.53, "magnetic_order": "none", "dimensions_of_bonding": 3, "is_polar": false, "nearest_neighbours_Å": {"Y–C": 2.5, "Y–O": 2.55, "Y–S": 2.76}, "neighbours": {"Y1": "3 C at 2.52 Å and 3 S at 2.78 Å [YC₃S₃ octahedron, angles 83 to 94°]", "Y2": "2 C at 2.50 Å, 1 O at 2.55 Å and 3 S (1 at 2.76 and 2 at 2.81 Å) [YC₂OS₃ octahedron, angles 82 to 95°]", "C": "6 Y (4 at 2.50 and 2 at 2.52 Å)", "O": "6 Y at 2.55 Å", "S1": "6 Y at 2.76 Å", "S2": "6 Y (2 at 2.78 and 4 at 2.81 Å)"}, "shortest_distances_of_other_pairs_Å": {"Y–Y": 3.41}, "lowest_mixture_of_other_formulas": [{"formula": "Y3CS2", "space_group": "C2/m", "share_of_atoms": 0.562, "formation_energy_eV_per_atom": -1.829, "structure_is_by_analogy": true}, {"formula": "Y2CS", "space_group": "R-3m", "share_of_atoms": 0.25, "formation_energy_eV_per_atom": -1.54, "structure_is_from": "Alexandria"}, {"formula": "Y3CO2", "space_group": "Immm", "share_of_atoms": 0.188, "formation_energy_eV_per_atom": -2.398, "structure_is_from": "Alexandria"}], "energy_above_that_mixture_meV_per_atom": 11}, "notes_on_the_results": {"notes": ["Through its 3 C and 3 S, Y1 shares edges with 12 Y, and corners with 6 Y (Y–C/S–Y 180°). Through its 2 C, 1 O and 3 S, Y2 shares edges with 12 Y, and corners with 6 Y (Y–C/O/S–Y 180°).", "The relaxed crystal is itself among the listed phases, one from Alexandria.", "No lower state came from starting with parallel spins."]}, "run_times": {"relaxation_and_ground_state": ["The learned potential PET-MAD, first guess at the structure, which DFT may not use (16 atoms): 16 s on 4 vCPUs (AMD EPYC).", "r²SCAN single point, 5 runs (16 atoms): from 7 s (3×3×3 k-mesh, spin-polarised) to 64 s (9×9×9 k-mesh) on 4 vCPUs, summing to 1.8 min.", "r²SCAN relaxation (16 atoms, 5×5×5 k-mesh, 6 steps): 38 s on 4 vCPUs (Intel Xeon).", "r²SCAN single point with band energies (16 atoms, 196 k-points, bands at 101 k-points): 19 s on 4 vCPUs (AMD EPYC 9R45).", "Together these used 12 vCPU-minutes."]}}